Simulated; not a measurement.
{"formula": "GdTiO3", "space_group": "Pnma", "property": "barrier to an ion's migration", "of": {"ion": "Gd", "charge": 3, "mechanism": "vacancy", "path": "the easiest that leads in all three directions"}, "method": {"name": "r²SCAN+U (U = 1.4 eV on Ti) in a supercell, on paths from nudged elastic bands in the learned potential PET-OMat", "program": "The DFT code, with UPET 0.3.1 and ASE 3.30 for the paths"}, "notes": ["Those differ slightly, which adds to the error of any difference between the runs, and can by itself fail a check.", "The barrier is the least energy, above the lowest form of one isolated vacancy, at which the hops that were found join into one network in three directions. The energy to make the vacancy, its binding to other defects, and zero-point motion are left out.", "The potential's own figures and the size corrections come from structures that the learned potential PET-OMat relaxed and DFT didn't. The potential was trained on PBE, and has no notion of charge.", "Each energy has its own size correction, for the strain between the defect and its periodic copies, which the potential finds in a cell of 320 atoms. By a sum over point charges, the charge's interaction with its copies makes the barrier too high by about 1.9 eV divided by the static permittivity, which wasn't calculated.", "For such a defect a potential can be much farther from DFT than for a simple ion in a salt. PET-OMat takes no spins as input, and learned mostly from parallel ones.", "The search follows a limited number of forms and hops, and can miss a lower path.", "Fixed settings of the search for hops, unless a run says otherwise: BFGS relaxes the defect's forms to 0.015 eV/Å or for 150 steps, whichever comes first. Each hop is first relaxed halfway along, in up to 5 of the roomiest ways past the atoms in between. Only hops that may bear on a barrier, and a few more, get a band, by one of those ways. Another way gets one only if its middle lies below that band's top, so a lower way can be missed. A band starts with 5 to 9 images between its ends, and has springs of 1 eV/Å² and the improved tangent. FIRE moves it to 0.3 eV/Å or for 25 steps, and then, with its top image climbing and looser limits for the others, to 0.04 eV/Å or for 80 steps. A band that passes a resting place is split there. A top image that hasn't settled is then moved on its own, by BFGS. A hop is given up if its ends relax to other places, if over 0.12 eV/Å is left on its top image, or if an atom jumps over 2.2 Å between images. In a larger cell BFGS relaxes each form and saddle to 0.01 eV/Å or for 110 steps, with a saddle kept from moving along its band. Any band still running 120 minutes into the search is stopped, and so is any relaxation at 180 minutes.", "Fixed settings of DFT's correction of a hop: it takes up to 10 quasi-Newton steps, which start from the potential's force constants and move no atom over 0.2 Å. They end once the next is predicted to change the energy by under 0.02 eV, or 0.06 after the last that is allowed, and that change is added. A saddle whose first forces reach 0.15 eV/Å (rms) is also tested by a step off it, if any step is left.", "The remaining notes are on the crystal's structure and ground state.", "In our tests on oxides, the gap in r²SCAN with a U missed measured ones by 0.5 eV on average, and was about as often too wide as too narrow.", "r²SCAN+U can choose the wrong magnetic order, or give one to a crystal that really has none."], "caution": "The crystal's structure or ground state is in some doubt; see the notes after the results.", "values": {"barrier_in_all_three_directions_eV": 3.31, "hops_calculated_in_DFT": [{"between": "two Gd sites", "length_Å": 3.93, "saddle_above_the_lowest_form_eV": 3.08}, {"between": "two Gd sites", "length_Å": 4.11, "direction": "along ⟨101⟩", "saddle_above_the_lowest_form_eV": 3.31}], "neighbours_of_the_moving_ion": {"at_the_limiting_saddle": "4 O at 2.14 to 2.37 Å, 1 more O at 2.79 Å and 4 Ti at 2.87 to 3.01 Å", "nearest_other_atom_there": "O at 3.04 Å", "nearest_O_there_had_they_not_moved": "1.50 to 2.45 Å", "nearest_O_when_it_is_on_its_lattice_site": "6 at 2.28 to 2.53 Å"}, "size_correction_in_the_barrier_eV": -0.13, "by_the_learned_potential_alone": {"barrier_in_all_three_directions_eV": 2.62, "energies_along_the_limiting_hop_without_size_correction_eV": [0.0, 0.47, 1.83, 2.76, 1.97, 1.1, 0.8, 0.36, 0.0], "limiting_hop_bows_by_Å": 0.5}}, "structure": {"cell": {"a": 5.747, "b": 7.658, "c": 5.39}, "sites": [["Gd", "4c", 0.0733, 0.25, 0.4778], ["Ti", "4a", 0, 0, 0], ["O", "4c", 0.4643, 0.25, 0.6157], ["O", "8d", 0.1921, 0.5551, 0.6933]], "relaxed_in": "r²SCAN+U (U = 1.4 eV on Ti)", "starting_structure": "a calculated one from the Materials Project"}, "ground_state": {"method": "r²SCAN+U", "program": "dft", "energy_above_hull_meV_per_atom": 0, "magnetic_order": "ferrimagnetic"}, "notes_on_the_results": {"notes": ["The supercell has 80 atoms and repeats every 10.8 Å, with the crystal's lattice held. The vacancy is made by removing Gd³⁺, against a uniform background charge, so no polaron goes with it. A real vacancy may take a lower charge than that.", "The supercell's net moment is 89.0 μB with the vacancy at rest, and 89.0 at the saddle, where the moving Gd has 6.7. Each was started from one pattern of spins, and other states of the spins or orbitals, which weren't searched, could shift the barrier. Hops that differ only in the spins of their two sites count as one, so another of them may be lower.", "On the potential's vacancy and saddle, r²SCAN+U found forces of 0.44 eV/Å (rms). Relaxing them in r²SCAN+U moved atoms by up to 0.16 Å. That took 2 steps for the vacancy and 4 steps for the saddle.", "Of 5 candidate hops, the potential has a finished band for 3. With no correction for the cell's size, it has the limiting hop's top at 2.76 eV. The lowest hop that this calculation left to the potential is one of 3.78 Å along ⟨101⟩, with its top at 3.32 eV.", "The easiest path, which crosses the crystal along b, takes 3.08 eV, by a calculation that rests partly on structures which only the potential relaxed.", "In the supercell the potential has 2.51 eV for the saddle that limits its own easiest path, and on the same structures, with no atom moved, a second potential, MACE-MPA-0, has 2.54 eV.", "The remaining notes are on the crystal's structure and ground state.", "The lowest calculated mixture of competing phases rests on the fitted energy of Ti, with which that metal's compounds are usually off by 0.1 eV for each of its atoms, and seldom by over 0.3. Alloys and other metal-rich compounds of Ti are left out in r²SCAN+U, and one of them might lower the mixture."]}, "run_times": {"this_property": ["The learned potential PET-OMat, relaxations and nudged elastic bands for a vacancy's hops, then single points of the smaller cell in MACE-MPA-0 (79 atoms, at least 3 paths, minima and saddles relaxed again with 319 atoms): 4.7 min on 16 vCPUs (AMD EPYC).", "The learned potential PET-OMat, finite-difference Hessian to precondition DFT's steps, 3 runs (79 atoms): 51 to 66 s each on 4 vCPUs (AMD EPYC), summing to 3.0 min.", "r²SCAN+U single point, 10 runs (79 atoms, 1 k-point, spin-polarised, charged cell): 62 s to 4.7 min each on 4 vCPUs (AMD EPYC), summing to 19 min.", "r²SCAN+U single point, 4 runs (79 atoms, 1 k-point, spin-polarised, charged cell): 9.2 to 14 min each on 4 vCPUs (AMD EPYC), summing to 45 min.", "Together these used 5.7 vCPU-hours."]}}